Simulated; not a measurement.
{"formula": "ZnAlPSe", "space_group": "R3m", "property": "band gap", "method": {"name": "HSE06, without phonons or spin–orbit coupling, but for the values that name the coupling", "program": "dft", "known_error": "In our tests on 150 semiconductors to which it gave 1 to 4 eV, HSE06 missed the measured gap by 0.3 eV on average, and was up to about 1 eV too narrow in ionic ones."}, "notes": ["In our tests on 16 gaps under 4 eV, HSE06 with the coupling was 0.2 eV narrower than measured on average, and it can be 1 eV narrower in an ionic crystal.", "Coordinates of k are in the reciprocal axes of the conventional cell."], "values": {"band_gap_eV": 2.91, "gap_type": "indirect", "valence_top_at": "Γ", "conduction_bottom_at": "zone-boundary point k = (0, 0.5, 1)", "least_direct_gap_eV": 3.12, "least_direct_gap_at": "Γ", "band_gap_with_spin_orbit_eV": 2.83}, "structure": {"cell": {"a": 3.924, "c": 19.339}, "sites": [["Zn", "3a", 0, 0, 0], ["Al", "3a", 0, 0, 0.4908], ["P", "3a", 0, 0, 0.1207], ["Se", "3a", 0, 0, 0.6171]], "relaxed_in": "r²SCAN", "starting_structure": "a calculated one, made by putting other elements into a structure from the Materials Project or the Crystallography Open Database and relaxing it with the learned potential PET-OMat"}, "ground_state": {"method": "r²SCAN", "program": "dft", "energy_above_hull_meV_per_atom": 9, "band_gap_eV": 2.49, "magnetic_order": "none"}, "notes_on_the_results": {"notes": ["The gap with spin–orbit coupling is HSE06's, less the 0.08 eV that the coupling takes from the gap in r²SCAN on this structure."]}, "run_times": {"this_property": ["HSE06 single point (4 atoms, 108 k-points): 8 s on 16 vCPUs (AMD EPYC).", "r²SCAN+SOC single point with band energies (4 atoms, 108 k-points, with a search for the band edges): 16 s on 16 vCPUs (AMD EPYC).", "Together these used 6.4 vCPU-minutes.", "Of these, the runs added for a study of the band edges with spin–orbit coupling used 4.3 vCPU-minutes."]}}